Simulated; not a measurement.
{"formula": "GeS2", "space_group": "I-42d", "property": "surface energy and band edges", "of": {"face": "(0 0 1)", "termination": "half a plane of Ge, with 2 S at 1.13 Å beneath it as cut"}, "method": {"name": "r²SCAN on a slab, with HSE06 for the band edges that are marked so", "program": "dft", "known_error": "In our tests on ten faces, ionisation energies were on average 0.4 eV off in HSE06 and 0.8 in r²SCAN, and up to 1.1 and 1.7 too low (MgO), and seven faces' affinities 0.3 and 0.4 eV off on average, and up to 0.9 and 1.2; the surface energy is untested."}, "notes": ["The band edges are the crystal's own, and leave out the face's states in the gap.", "The cut leaves half of one plane on each side, and a face that ends in a whole plane can have very different values.", "The cut breaks 6.2 Ge–S (2.23 Å) bonds per nm², for the two new faces together.", "The slab is bare and stoichiometric. A learned potential (PET-OMat) chose its cut and starting positions, from which r²SCAN relaxed it, with its middle held. A reconstruction may have been missed.", "The remaining notes are on the crystal's structure and ground state.", "The measured crystal that matches it was made under high pressure, and may be only metastable at normal pressure.", "A real form can lie above another if it is made at high pressure or temperature. DFT can also misrank two forms, as r²SCAN puts rutile above anatase, and hcp Co above bcc.", "The gap in r²SCAN is typically 20 to 30% too narrow, by our tests."], "caution": "Some of these results are doubtful; see the notes after them.", "structure": {"cell": {"a": 5.676, "c": 9.021}, "sites": [["Ge", "4a", 0, 0, 0], ["S", "8d", 0.2282, 0.25, 0.125]], "relaxed_in": "r²SCAN", "starting_structure": "a measured one from the Crystallography Open Database", "slab": {"atoms": 72, "thickness_A": 27.1, "surface_cell": {"a": 8.03, "b": 8.03, "gamma": 90.0}}}, "values": {"surface_energy_J_per_m2": 0.55, "ionisation_energy_eV": 6.84, "electron_affinity_eV": 3.88, "ionisation_energy_hse06_eV": 7.25, "electron_affinity_hse06_eV": 3.55, "gap_at_face_eV": 2.4, "filled_surface_states_above_valence_top_eV": 0.56, "tensile_surface_stress_averaged_over_directions_N_per_m": 0.6, "outer_atoms_move_out_from_slab_middle_A": {"Ge": -0.84}}, "ground_state": {"method": "r²SCAN", "program": "dft", "energy_above_hull_meV_per_atom": 7, "magnetic_order": "none"}, "notes_on_the_results": {"notes": ["Relaxing forms new S–S bonds of 2.06 Å.", "It moves Ge atoms by up to 1.6 Å, so the values are of a face that has rearranged, and may no longer end as it was cut.", "The remaining notes are on the crystal's structure and ground state.", "Its volume ends 6% larger than in the measured structure from which it began, which is beyond the usual error.", "The crystal lies 7 meV per atom above another structure of this formula, a measured one (COD 2106673) in space group P2_1/c, whose strongest bonds, judged by their lengths, form layers."]}, "run_times": {"this_property": ["The learned potential PET-OMat, first guess at the structure, which DFT may not use (6 atoms): 6 s on 4 vCPUs (AMD EPYC).", "The learned potential PET-OMat, screening and relaxations of candidate slabs, 4 runs (at most 128 atoms): from 48 s (1 face) to 4.4 min (14 faces) on 16 vCPUs (Intel Xeon), summing to 7.4 min.", "r²SCAN single point, 10 runs (cell with vacuum): from 19 s (36 atoms, 8 k-points) to 2.4 min (42 atoms, 63 k-points) on 16 vCPUs, summing to 11 min.", "r²SCAN single point, 6 runs: from 7 s (6 atoms, 108 k-points) to 42 s (6 atoms, 1,386 k-points) on 4 vCPUs, summing to 2.1 min.", "r²SCAN relaxation in a fixed cell, 6 runs (cell with vacuum): from 1.9 min (72 atoms, 4 k-points, 4 steps) to 5.5 min (48 atoms, 4 k-points, 8 steps) on 16 vCPUs, summing to 20 min.", "r²SCAN single point with band energies, 3 runs (cell with vacuum): from 4.0 min (60 atoms, 8 k-points, bands at 18 k-points) to 8.1 min (72 atoms, 9 k-points, bands at 20 k-points) on 16 vCPUs (AMD EPYC), summing to 17 min.", "r²SCAN single point with band energies (6 atoms, 75 k-points, bands at 1 k-point): 4 s on 4 vCPUs (Intel Xeon).", "HSE06 single point with band energies (6 atoms, 75 k-points, bands at 7 k-points): 26 s on 16 vCPUs (AMD EPYC).", "HSE06 single point, 3 runs (cell with vacuum): from 11 min (36 atoms, 6 k-points) to 21 min (48 atoms, 4 k-points) on 16 vCPUs, summing to 48 min.", "Together these used 28 vCPU-hours.", "These runs were for 4 cuts of its faces together."]}}